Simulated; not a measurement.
{"formula": "Ca4RhZn", "space_group": "C2/c", "property": "relaxed structure and formation energy", "method": {"name": "r²SCAN", "program": "dft", "known_error": "On alloys and other crystals with few anions or none in our tests, it missed measured formation enthalpies by 0.05 eV per atom and volumes by 1.5% on average. Its competing phases and elements may have used any of our builds. Put on one zero, their energies agreed within 0.13 meV per atom in nine of ten, but about one magnetic run in fifty ended in another state."}, "notes": ["A learned potential took the relaxation's first steps, and DFT finished it. No distortion of lower symmetry was looked for, except any that an order of spins or orbitals brings, so the crystal may be unstable against one.", "The hull is built from a list of measured and predicted phases of these elements, in the same method. Most of those were relaxed by a learned potential and then loosely by DFT, which in a few left the potential's cell as it was.", "In our tests the cohesive energies of 22 transition metals missed by 0.4 eV per atom on average, and a compound carries its elements' errors in proportion.", "The states at the Fermi level are averaged over about 0.1 eV.", "A label such as Ca1 counts that element's sites, in the structure's order.", "The formation energy is relative to fcc Ca, fcc Rh and hcp Zn.", "Our list of phases has no other structure of this formula, so none was compared."], "values": {"formation_energy_eV_per_atom": -0.273, "energy_above_hull_meV_per_atom": 24, "cohesive_energy_eV_per_atom": 2.81, "band_gap_eV": 0.0, "states_at_fermi_level_per_eV_per_atom": 0.58, "unenhanced_sommerfeld_coefficient_mJ_per_K2_per_mol_of_atoms": 1.36, "density_g_per_cm3": 3.12, "volume_Å3_per_atom": 29.16, "magnetic_order": "none", "dimensions_of_bonding": 3, "is_polar": false, "nearest_neighbours_Å": {"Ca–Rh": 2.92, "Ca–Zn": 3.17}, "neighbours": {"Ca1": "2 Rh at 2.97 and 2.98 Å, 2 Zn at 3.19 and 3.23 Å and 8 Ca at 3.48 to 3.84 Å", "Ca2": "2 Rh at 2.92 and 2.96 Å, 2 Zn at 3.17 and 3.28 Å and 8 Ca at 3.48 to 3.81 Å", "Rh": "8 Ca at 2.92 to 2.98 Å and 2 Rh at 3.21 Å", "Zn": "8 Ca at 3.17 to 3.28 Å"}, "lowest_mixture_of_other_formulas": [{"formula": "Ca5Rh", "space_group": "Pnma", "share_of_atoms": 0.5, "formation_energy_eV_per_atom": -0.215, "structure_is_from": "the Materials Project"}, {"formula": "Ca3RhZn2", "space_group": "Pnma", "share_of_atoms": 0.5, "formation_energy_eV_per_atom": -0.379, "structure_is_from": "Alexandria"}], "energy_above_that_mixture_meV_per_atom": 24}, "structure": {"cell": {"a": 9.269, "b": 13.642, "c": 6.419, "beta": 120.44}, "sites": [["Ca", "8f", 0.1161, 0.1705, 0.0847], ["Ca", "8f", 0.2115, 0.4364, 0.2925], ["Rh", "4e", 0, 0.0009, 0.25], ["Zn", "4e", 0, 0.6359, 0.25]], "relaxed_in": "r²SCAN", "before_relaxation": {"source": "a calculated one from the Alexandria database", "space_group": "C2/c", "cell": {"a": 9.292, "b": 13.655, "c": 6.394, "beta": 119.48}, "sites": [["Ca", "8f", 0.1154, 0.1708, 0.0823], ["Ca", "8f", 0.2122, 0.4351, 0.2978], ["Rh", "4e", 0, 0.0006, 0.25], ["Zn", "4e", 0, 0.6339, 0.25]]}}, "notes_on_the_results": {"notes": ["The relaxed crystal is itself among the listed phases, one from Alexandria.", "No lower state came from starting with parallel spins."]}, "run_times": {"relaxation_and_ground_state": ["The learned potential PET-MAD, first guess at the structure, which DFT may not use (12 atoms): 15 s on 4 vCPUs (AMD EPYC).", "r²SCAN single point, 2 runs (12 atoms): 17 s (96 k-points, light settings) and 42 s (36 k-points, spin-polarised) on 4 vCPUs (AMD EPYC).", "r²SCAN single point, 3 runs (12 atoms): from 15 s (288 k-points) to 19 s (96 k-points, spin-polarised, light settings) on 16 vCPUs (AMD EPYC), summing to 49 s.", "r²SCAN relaxation (12 atoms, 120 k-points, 5 steps): 17 s on 16 vCPUs (AMD EPYC).", "r²SCAN single point with band energies (12 atoms, 150 k-points, bands at 186 k-points): 18 s on 16 vCPUs (AMD EPYC).", "Together these used 27 vCPU-minutes."]}}